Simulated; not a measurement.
{"formula": "TiS5", "space_group": "Cmcm", "property": "plasma frequency and Fermi velocity", "method": {"name": "r²SCAN+rVV10", "program": "The DFT code and BoltzTraP2 26.3.1", "known_error": "In our tests on 28 metals, its plasma frequencies missed the measured ones by 13% in the median and were mostly too high, most of all in the magnets Fe and FeSn, at 1.7 and 2.6 times the measured."}, "caution": "Some of these results are doubtful; see the notes after them.", "values": {"plasma_frequency_eV": null, "rms_fermi_velocity_1e5_m_per_s": null, "resistivity_times_mean_free_path_1e-16_ohm_m2": null}, "structure": {"cell": {"a": 3.345, "b": 12.825, "c": 11.354}, "sites": [["Ti", "4c", 0, 0.1802, 0.25], ["S", "4c", 0, 0.8197, 0.25], ["S", "8f", 0, 0.2794, 0.0581], ["S", "8f", 0, 0.436, 0.6595]], "relaxed_in": "r²SCAN+rVV10", "starting_structure": "a calculated one from the Open Quantum Materials Database"}, "ground_state": {"method": "r²SCAN+rVV10", "program": "dft", "energy_above_hull_meV_per_atom": 103, "magnetic_order": "none"}, "notes_on_the_results": {"notes": ["The sums over the Fermi surface are at 300 K, without spin–orbit coupling. The plasma frequency is Drude's, unscreened. All electrons are taken to have one mean free path λ, which isn't calculated. Correlations that make electrons heavier are left out. The figures below failed a check, so they are only a guide, and aren't given as values.", "The plasma frequency is 0.64 eV along a, 0.41 along c and 0.05 along b, with a root mean square of 0.44. The root-mean-square velocity is 5.81 × 10⁵ m/s.", "The resistivity times λ is 793 × 10⁻¹⁶ Ω m² along a, 1500 along c and over 100000 along b, with a harmonic mean of 1500. A product of over 999 isn't given as a value, since it is only rough, and the k-mesh's noise can make it far too low.", "With under 0.02 states per eV and atom at the Fermi level the sums are unsure, since the k-meshes may miss or misjudge such small pockets of carriers. The valence and conduction bands overlap by next to nothing, if at all, so the number of carriers depends strongly on the temperature.", "These figures aren't quite converged: between the two densest k-meshes that were used, the lowest, the middle and the highest plasma frequency differ by 0.01, 0.01 and 0.05 eV, and their root mean square by 6%.", "A plasma frequency under 0.2 eV may be mostly the k-mesh's noise.", "These figures fail our check of the slopes at some points, where the interpolated ones are about 15% too shallow.", "The remaining notes are on the crystal's structure and ground state.", "The ground state's bands, in r²SCAN+rVV10, touch or overlap only slightly, and that functional can close a real gap."]}, "run_times": {"this_property": ["r²SCAN+rVV10 single point with band energies, 26 runs (12 atoms, 96 k-points): from 8 s (bands at 68 k-points) to 42 s (bands at 1,696 k-points) on 16 vCPUs (AMD EPYC), summing to 11 min.", "BoltzTraP2, band interpolation and Boltzmann transport, 5 runs (12 atoms, 4 bands): from 3 s (68 irreducible k-points) to 39 s (2,736 irreducible k-points) on 4 vCPUs (Intel Xeon), summing to 54 s.", "BoltzTraP2, band interpolation and Boltzmann transport, 2 runs (12 atoms, 4 bands): 3.4 min (7,469 irreducible k-points) and 19 min (15,264 irreducible k-points) on 32 vCPUs.", "Together these used 15 vCPU-hours."]}}